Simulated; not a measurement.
{"property": "formation energy and charge levels of a defect in a 2D semiconductor or insulator", "host": "monolayer SnS₂ (1T)", "formula": "SnS2", "defect": "Mn on a site of S", "symbol": "Mn_S", "series": ["Atoms on a site of S, in monolayer SnS₂, with what is put in changing", "Monolayers with Mn on the site of an anion, with the host changing"], "method": "Plane-wave PAW DFT in our DFT code, on a free-standing monolayer that repeats only in its plane, with no symmetry and no vibrations. r²SCAN+rVV10 made 103 rough relaxations in a cell of 36 sites at one k-point, from different sites, remade bonds, random moves and net spins, and from the lowest neutral shapes among 120 relaxations in a learned potential. The search had no starts from the learned potential PET-MAD. In 3,051 other cases its starts gave a neutral form over 0.1 eV (4% of a typical gap) below the other first starts' in 1.0%, and such a form of another defect in 2.4%. That test covered only neutral states. r²SCAN+rVV10 relaxed the lowest few at each charge in the main cell of 108 sites at Γ, and HSE06, which has no dispersion here, relaxed the lowest few of those, and each charge's shape at the next. r²SCAN+rVV10 also tried HSE06's lowest. rev-vdW-DF2 relaxed only r²SCAN+rVV10's lowest, or failing that HSE06's. Each of these three functionals has its own lattice, which is held. Forces were brought under 0.025 eV/Å. The charges from −2 to +2 were tried. The screened hybrid is a single point on HSE06's structure. It is r²SCAN with a share of exact exchange that follows the sheet's calculated screening, from 13% at short range to 100% at long range. Spin–orbit coupling is only in the values that name it, which are single points with any moment along the normal. Each listed charge's lowest state in the main cell was tested by our DFT code's search for lower electronic states. A charged cell is corrected to a lone defect by our own form of the dielectric-slab correction (after Komsa and others, Phys. Rev. X 4, 031044), with r²SCAN+rVV10's static polarisabilities and the far atoms' potentials.", "lab_check_and_known_error": "This kind missed its lab check for levels, sites and ionisation energies, and passed it for the type of doping. The levels were measured by tunnelling in Mo and W dichalcogenides on substrates, while these sheets are free, and are themselves uncertain by 0.1 to 0.35 eV. With spin–orbit shifts added, HSE06's one-electron levels missed 21 measured depths by 0.30 eV on average (14% of the gap, against a mark of 10%), mostly by being shallower, and ordered 87% of clearly different pairs rightly. Its charge transition levels missed 12 by 0.29 eV (15%), the screened hybrid's by 0.27 (14%), and both ordered only 55% rightly. HSE06 had the measured type of doping in 24 of 26 cases, and the site, shape or spin in 10 of 14, some of them measured on thicker crystals, and two hosts' ionisation energies missed by 3% on average. Before doubtful measurements were set aside those were 25 of 29, 10 of 15 and, for three hosts, 6%. No formation energy was checked against a measurement. In r²SCAN+rVV10, and mostly in Mo and W dichalcogenides, a cell about twice as large moved formation energies and levels by 0.02 eV on average (under 1% of the mean energy or gap), though a shallow carrier's can move by 0.2. In that functional VASP repeated 49 formation energies to 0.02 eV on average (0.7% of their mean size), and 99 levels to under 0.01 eV (0.3% of the gap). In 59 cases from across this kind, a search with three times the starts found an HSE06 state that was over 0.1 eV lower (4% of a typical gap) at 10 of 195 charges, by up to 0.85 eV, though at none in a Mo or W dichalcogenide.", "definitions": "A defect counts as named while its guests stay near their sites and no other atom leaves its own by most of a bond. Other defects of the same atoms, such as swaps, weren't searched in full. Charge transition levels are thermodynamic, between the lowest shapes and spins found at each charge, and include the weakly screened energy of charging a sheet in vacuum. Of the band gaps, only the screened hybrid's and G₀W₀'s have that energy too, so a level just beyond another method's edge (a negative depth) can be inside a free sheet's gap. The screened hybrid's depths can be a few tenths of an eV too large, as its gap is mostly wider than G₀W₀'s and lacks spin–orbit coupling. A substrate or a dielectric would narrow the gap, and make donors and acceptors shallower. A carrier spreads over the cell if its mean weight on the outer half of the atoms is over 60% of that on all. A charge that is only such a carrier isn't counted, and a method that doesn't hold a charge has no value for its levels. A defect that is positive at mid-gap acts as a donor, and one that is negative as an acceptor, while a neutral one may still be a deep trap. There two charges are given where a level lies within 0.1 eV, and a neutral defect's spread carrier counts as given up. The screening length is 2π times the in-plane polarisability. One-electron levels are Kohn–Sham eigenvalues above that method's valence band, aligned by the far atoms with no charge correction. They're among the ten bands on either side of the last filled one, less those that spread over the cell. Without spin or spin–orbit coupling each holds two electrons. HSE06's solid reservoirs have r²SCAN+rVV10's cells, which are scaled to its own minimum unless they hold layers, chains or molecules. In a limit that is rich in one of the host's elements, the monolayer sets the other's, and no further compound is considered. A method in which the monolayer is unstable against its elements has no such limits. Heights count from the bent sheet, and nearest atoms are in Å from the defect's middle, with z along the normal. Moments are Hirshfeld's. A small v is a vacancy.", "notes": ["The functionals differ over magnetic metals, and HSE06 suits them least, so formation energies from metallic Mn are less sure, though the levels don't rest on that. In HSE06, r²SCAN+rVV10 and rev-vdW-DF2 that metal has 4.0, 2.8 and 0.5 μB, and a cohesion of 2.3, 3.3 and 4.0 eV an atom.", "In HSE06 and r²SCAN+rVV10 neutral Mn_S is metastable, since the same atoms are lower as another defect, which is described at the end. No barrier between them was calculated, and no other neutral value is of that form.", "Mn_S(+2) bends or strains the whole cell, so its energy depends on the cell's size.", "Mn_S(+1) bends or strains the whole cell, so its energy depends on the cell's size.", "Mn_S(0) is counted, in r²SCAN+rVV10 and the runs that start from it, with a net spin of 3 μB and another shape. There: One Sn lies 1.14 Å along the normal and 0.06 Å sideways from a site of Sn, with 3 S at 2.43 Å and 1 Mn at 2.59 Å. From it, that site's other neighbours are 2 S at 3.23 Å. One Mn lies 0.14 Å inwards and 1.34 Å sideways from a site of S, with 2 S at 2.40 Å and 3 Sn at 2.59 and 3.08 (×2) Å. Those two sites are 2.57 Å apart. The sheet bends by 0.2 Å across the cell.", "At the charge -2 the atoms ended in HSE06 as another defect than when neutral, or didn't settle, so the levels and the stable charges leave it out.", "The charge +3 wasn't tried, and may be stable too."], "host_values": {"lattice_constants_Å": {"HSE06": [3.66], "r²SCAN+rVV10": [3.655], "rev-vdW-DF2": [3.683]}, "bonds_in_HSE06_Å": {"Sn–S": [2.56]}, "band_gap_eV": {"HSE06": 2.52, "screened hybrid": 3.58, "r²SCAN+rVV10": 1.95, "rev-vdW-DF2": 1.48, "r²SCAN+rVV10 with spin–orbit coupling": 1.96, "G₀W₀ from r²SCAN, on HSE06's structure": 3.38}, "valence_band_from_the_vacuum_eV": {"HSE06": -7.44, "screened hybrid": -8.03, "r²SCAN+rVV10": -7.11, "rev-vdW-DF2": -6.95, "r²SCAN+rVV10 with spin–orbit coupling": -7.11}, "static_screening_length_in_r²SCAN+rVV10_Å": 46.2, "carriers_trapped_by_the_perfect_sheet": {"about": "In the same cells and methods, the sheet with no defect was searched for a pair of holes or of electrons that traps itself, from joined atoms and broken bonds, and in HSE06 for a single carrier, from a few distortions. A positive depth means that they are lower trapped than in the band, and a negative one that the state is metastable. No barrier to trapping was calculated, and none of this was checked against a measurement.", "states": [{"carriers": "two holes", "structure_in_HSE06": "Of the host's atoms, these have drawn together: S–S from 3.66 to 2.11 Å. Of the host's atoms, these have drawn apart: S–Sn from 2.56 to 3.73 Å and S–Sn from 2.56 to 3.74 Å. The sheet bends by 0.2 Å across the cell.", "transition": "(+2/0)", "above_the_valence_band_eV": {"HSE06": 0.08, "screened hybrid": 0.51, "r²SCAN+rVV10": -0.37}}]}, "formation_energy_eV_per_formula_unit": {"HSE06": -1.36, "r²SCAN+rVV10": -1.38, "rev-vdW-DF2": -1.11}}, "formation_energy_when_neutral_eV": {"caution": "Some of these results are doubtful; see the notes after them.", "from α-Mn and α-S": {"HSE06": 1.78, "r²SCAN+rVV10": 2.3, "rev-vdW-DF2": 2.47}, "on the two limits": "They are lower bounds, since a guest's own compounds with the host's elements may form first, which can raise them by several eV.", "Sn-rich, with Mn from α-Mn": {"HSE06": 1.1, "r²SCAN+rVV10": 1.61, "rev-vdW-DF2": 1.92}, "S-rich, with Mn from α-Mn": {"HSE06": 1.78, "r²SCAN+rVV10": 2.3, "rev-vdW-DF2": 2.47}, "notes_on_the_results": {"caution": ["At the charge 0, r²SCAN+rVV10 has another shape or spin than HSE06, and rev-vdW-DF2 starts from that. At the charge 0 the same atoms were 1.6 eV lower as another defect, in HSE06, which isn't counted. The defect bends or strains the whole cell, so its energies depend on the cell's size, and a substrate would change them."]}}, "charge_with_the_Fermi_level_at_mid_gap": {"HSE06": "+1 or 0", "screened hybrid": "+1", "r²SCAN+rVV10": "0", "rev-vdW-DF2": "0"}, "charges_stable_within_the_gap": {"HSE06": [2, 1, 0, -1], "screened hybrid": [2, 1, 0, -1]}, "charge_transition_levels": [{"transition": "(+2/+1)", "caution": "Some of these results are doubtful; see the notes after them.", "from_the_vacuum_eV": {"HSE06": -6.46, "screened hybrid": -6.58, "r²SCAN+rVV10": -6.64, "rev-vdW-DF2": -6.74, "r²SCAN+rVV10 with spin–orbit coupling": -6.63}, "above_the_valence_band_eV": {"HSE06": 0.99, "screened hybrid": 1.45, "r²SCAN+rVV10": 0.48, "rev-vdW-DF2": 0.21, "r²SCAN+rVV10 with spin–orbit coupling": 0.48}, "below_the_conduction_band_eV": {"HSE06": 1.54, "screened hybrid": 2.14, "r²SCAN+rVV10": 1.48, "rev-vdW-DF2": 1.27, "r²SCAN+rVV10 with spin–orbit coupling": 1.48}, "notes_on_the_results": {"caution": ["At the charge +1 the same atoms were 1.5 eV lower as another defect, in r²SCAN+rVV10's rough search, which isn't counted."]}}, {"transition": "(+1/0)", "caution": "Some of these results are doubtful; see the notes after them.", "from_the_vacuum_eV": {"HSE06": -6.1, "screened hybrid": -6.12, "r²SCAN+rVV10": -6.27, "rev-vdW-DF2": -6.42, "r²SCAN+rVV10 with spin–orbit coupling": -6.26}, "above_the_valence_band_eV": {"HSE06": 1.34, "screened hybrid": 1.9, "r²SCAN+rVV10": 0.84, "rev-vdW-DF2": 0.52, "r²SCAN+rVV10 with spin–orbit coupling": 0.85}, "below_the_conduction_band_eV": {"HSE06": 1.18, "screened hybrid": 1.68, "r²SCAN+rVV10": 1.11, "rev-vdW-DF2": 0.96, "r²SCAN+rVV10 with spin–orbit coupling": 1.11}, "notes_on_the_results": {"caution": ["At the charge 0, r²SCAN+rVV10 has another shape or spin than HSE06, and rev-vdW-DF2 starts from that. At the charge +1 the same atoms were 1.5 eV lower as another defect, in r²SCAN+rVV10's rough search, which isn't counted. At the charge 0 the same atoms were 1.6 eV lower as another defect, in HSE06, which isn't counted."]}}, {"transition": "(0/-1)", "caution": "Some of these results are doubtful; see the notes after them.", "from_the_vacuum_eV": {"HSE06": -5.15, "screened hybrid": -5.3, "r²SCAN+rVV10": -5.2, "rev-vdW-DF2": -5.38, "r²SCAN+rVV10 with spin–orbit coupling": -5.2}, "above_the_valence_band_eV": {"HSE06": 2.29, "screened hybrid": 2.72, "r²SCAN+rVV10": 1.91, "rev-vdW-DF2": 1.57, "r²SCAN+rVV10 with spin–orbit coupling": 1.91}, "below_the_conduction_band_eV": {"HSE06": 0.23, "screened hybrid": 0.86, "r²SCAN+rVV10": 0.04, "rev-vdW-DF2": -0.08, "r²SCAN+rVV10 with spin–orbit coupling": 0.05}, "notes_on_the_results": {"caution": ["At the charge 0, r²SCAN+rVV10 has another shape or spin than HSE06, and rev-vdW-DF2 starts from that. At the charge 0 the same atoms were 1.6 eV lower as another defect, in HSE06, which isn't counted. At the charge -1 the same atoms were 1.0 eV lower as another defect, in r²SCAN+rVV10's rough search, which isn't counted."]}}], "agreement_of_the_methods": "HSE06, r²SCAN+rVV10 and rev-vdW-DF2 agree on the sign of the formation energy from the elements, and span 0.69 eV, or 28% of the largest. HSE06, screened hybrid, r²SCAN+rVV10 and rev-vdW-DF2 disagree on its charge at mid-gap, though a level lies close to there. From the vacuum, the 4 functionals' (+2/+1) levels span 0.28 eV, or 11% of HSE06's gap. From the vacuum, the 4 functionals' (+1/0) levels span 0.32 eV, or 13% of HSE06's gap. From the vacuum, the 4 functionals' (0/-1) levels span 0.23 eV, or 9% of HSE06's gap.", "states": [{"charge": 2, "method": "HSE06", "net_spin_μB": 5, "structure": "One Sn lies 1.38 Å along the normal and 0.39 Å sideways from a site of Sn, with 4 S at 2.37 (×2), 2.40 and 2.52 Å and 1 Mn at 3.03 Å. From it, that site's other neighbours are 1 S at 4.18 Å. One Mn lies 1.21 Å along the normal and 0.89 Å sideways from a site of Sn, with 3 S at 2.37, 2.50 and 2.59 Å and 2 Sn at 2.83 and 3.03 Å. A site of S is empty, and around it Sn–Sn is 4.05 Å, against 3.66 Å in the perfect sheet. Those two sites are 2.57 Å apart. Of the host's atoms, these have drawn apart: S–Sn from 2.56 to 3.09 Å. The sheet bends by 0.7 Å across the cell.", "largest_moments_μB": ["Mn 4.60", "S 0.09", "S 0.07", "S 0.06"], "Bader_charges_e": ["Sn +1.58", "Mn +1.14"], "one_electron_levels_in_the_gap_eV": {"HSE06": ["0.55: up, filled, 63% on S, 25% on Sn, 12% on Mn", "0.37: down, filled, 67% on S, 24% on Sn, 9% on Mn"], "r²SCAN+rVV10 with spin–orbit coupling": ["0.30: filled", "0.53: filled", "1.75: empty", "1.79: empty", "1.83: empty"]}, "charge_correction_eV": 2.51, "nearest_atoms": ["Sn -0.40 -0.85 -1.55", "Mn 0.56 -0.01 1.20", "S -1.51 -1.30 0.66", "Sn 1.63 2.60 0.91", "S 1.61 0.30 -1.15", "S 0.00 -3.14 -2.02", "S 1.92 -1.87 1.77", "S -2.16 0.59 -2.30", "Sn -2.12 2.83 -0.60", "Sn 3.74 -0.74 0.45", "S 0.04 3.55 -1.32", "S -3.53 1.51 0.92", "Sn -3.78 -0.54 -0.55", "S 3.77 1.31 1.94", "Sn -1.88 -3.93 -0.44", "S -2.05 4.58 1.27", "Sn 1.87 -3.85 0.09", "S -3.68 -2.76 -1.78", "S 1.63 4.92 1.86"]}, {"charge": 1, "method": "HSE06", "net_spin_μB": 4, "structure": "One Sn lies 1.42 Å along the normal and 0.47 Å sideways from a site of Sn, with 4 S at 2.37 (×2), 2.38 and 2.53 Å and 1 Mn at 2.99 Å. From it, that site's other neighbours are 1 S at 4.07 Å. One Mn lies 1.08 Å from the sheet's middle plane, in a hollow, with 3 S at 2.43, 2.50 and 2.59 Å and 2 Sn at 2.79 and 2.99 Å. A site of S is empty, and around it Sn–Sn is 3.56 Å, against 3.66 Å in the perfect sheet. Those two sites are 2.56 Å apart. Of the host's atoms, these have drawn apart: S–Sn from 2.56 to 3.07 Å (×2). The sheet bends by 0.5 Å across the cell.", "largest_moments_μB": ["Mn 4.54", "Sn -0.26", "S -0.19", "S -0.18", "S 0.09", "S -0.07", "S 0.06"], "Bader_charges_e": ["Sn +1.57", "Mn +1.09"], "one_electron_levels_in_the_gap_eV": {"HSE06": ["0.72: up, filled, 63% on S, 23% on Sn, 14% on Mn", "2.18: up, empty, 60% on S, 37% on Sn", "0.47: down, filled, 68% on S, 23% on Sn, 10% on Mn", "1.05: down, filled, 60% on S, 34% on Sn, 6% on Mn"], "r²SCAN+rVV10 with spin–orbit coupling": ["0.06: filled", "0.41: filled", "0.62: filled", "0.71: filled", "1.54: empty"]}, "charge_correction_eV": 0.65, "nearest_atoms": ["Sn -0.44 -0.91 -1.65", "Mn 0.52 0.12 0.99", "S -1.48 -1.33 0.62", "Sn 1.62 2.65 0.57", "S 1.59 0.27 -1.36", "S -2.24 0.44 -2.37", "S 0.02 -3.21 -2.04", "S 1.87 -1.80 1.58", "Sn -1.85 2.61 -0.23", "Sn 3.73 -0.74 0.30", "Sn -3.76 -0.58 -0.52", "S 3.75 1.29 1.76", "Sn -1.87 -3.96 -0.42", "S 0.10 3.71 -1.40", "S -1.92 4.58 1.42", "S -3.72 1.35 1.11", "Sn 1.86 -3.84 -0.01", "S -3.68 -2.82 -1.75", "S 1.72 4.85 1.76"], "next_states_found": [{"higher_by_eV": {"HSE06": 0.1}, "net_spin_μB": 6, "structure": "One Sn lies 1.42 Å along the normal and 0.47 Å sideways from a site of Sn, with 4 S at 2.37 (×2), 2.38 and 2.52 Å and 1 Mn at 3.03 Å. From it, that site's other neighbours are 1 S at 4.16 Å. One Mn lies 1.11 Å along the normal and 0.95 Å sideways from a site of Sn, with 3 S at 2.39, 2.53 and 2.56 Å and 2 Sn at 2.83 and 3.03 Å. A site of S is empty, and around it Sn–Sn is 3.62 Å, against 3.66 Å in the perfect sheet. Those two sites are 2.56 Å apart. Of the host's atoms, these have drawn apart: S–Sn from 2.56 to 3.08 Å (×2). The sheet bends by 0.6 Å across the cell."}]}, {"charge": 0, "method": "HSE06", "net_spin_μB": 5, "structure": "One Sn lies 1.46 Å along the normal and 0.53 Å sideways from a site of Sn, with 4 S at 2.35 (×2), 2.39 and 2.55 Å and 1 Mn at 2.99 Å. From it, that site's other neighbours are 1 S at 4.06 Å. One Mn lies 0.46 Å inwards and 1.33 Å sideways from a site of S, with 3 S at 2.47, 2.55 and 2.57 Å and 3 Sn at 2.81, 2.99 and 3.27 Å. Those two sites are 2.56 Å apart. Of the host's atoms, these have drawn apart: S–Sn from 2.56 to 3.08 Å and S–Sn from 2.56 to 3.31 Å. The sheet bends by 0.5 Å across the cell.", "largest_moments_μB": ["Mn 4.58", "S 0.09", "S 0.06", "S 0.06"], "Bader_charges_e": ["Sn +1.56", "Mn +1.09"], "one_electron_levels_in_the_gap_eV": {"HSE06": ["0.11: up, filled, 91% on S, 8% on Sn", "0.72: up, filled, 66% on S, 21% on Sn, 13% on Mn", "1.27: up, filled, 60% on S, 35% on Sn, 5% on Mn", "0.09: down, filled, 91% on S, 8% on Sn", "0.60: down, filled, 68% on S, 22% on Sn, 10% on Mn", "0.96: down, filled, 62% on S, 31% on Sn, 7% on Mn"], "r²SCAN+rVV10 with spin–orbit coupling": ["0.16: filled", "0.34: filled", "0.49 (×2): filled", "0.98: filled", "1.71: empty", "1.86: empty"]}, "nearest_atoms": ["Sn -0.47 -0.95 -1.70", "Mn 0.49 0.19 0.89", "S -1.50 -1.40 0.58", "S 1.54 0.27 -1.44", "Sn 1.67 2.71 0.45", "S -2.32 0.27 -2.49", "S 0.04 -3.26 -2.03", "S 1.85 -1.76 1.53", "Sn -1.68 2.44 -0.08", "Sn 3.76 -0.73 0.30", "Sn -3.77 -0.60 -0.54", "Sn -1.86 -3.94 -0.38", "S 3.82 1.28 1.76", "S -1.83 4.58 1.46", "Sn 1.86 -3.83 -0.03", "S 0.18 3.79 -1.42", "S -3.70 -2.88 -1.75", "S -3.84 1.23 1.17", "S 1.81 4.87 1.74"], "next_states_found": [{"higher_by_eV": {"HSE06": 0.16}, "net_spin_μB": 3, "structure": "One Sn lies 1.13 Å along the normal and 0.06 Å sideways from a site of Sn, with 3 S at 2.42 Å and 1 Mn at 2.64 Å. From it, that site's other neighbours are 2 S at 3.27 Å. One Mn lies 1.39 Å sideways from a site of S, with 2 S at 2.43 Å and 3 Sn at 2.64, 3.18 and 3.20 Å. Those two sites are 2.56 Å apart. The sheet bends by 0.2 Å across the cell. Its moments are opposed (a broken-symmetry state), so this isn't a true gap between multiplets."}]}, {"charge": -1, "method": "HSE06", "net_spin_μB": 4, "structure": "One Sn lies 1.20 Å along the normal and 0.07 Å sideways from a site of Sn, with 3 S at 2.41 (×2) and 2.45 Å and 1 Mn at 2.66 Å. From it, that site's other neighbours are 2 S at 3.35 Å. One Mn lies 1.38 Å from the sheet's middle plane, with 2 S at 2.43 Å and 3 Sn at 2.66 and 3.17 (×2) Å. A site of S is empty, and around it Sn–Sn is 3.42 Å, against 3.66 Å in the perfect sheet. Those two sites are 2.56 Å apart. Of the host's atoms, these have drawn apart: S–Sn from 2.56 to 3.07 Å and S–Sn from 2.56 to 3.08 Å. The sheet bends by 0.2 Å across the cell.", "largest_moments_μB": ["Mn 4.36", "Sn -0.21", "S -0.09", "S -0.09"], "Bader_charges_e": ["Sn +1.26", "Mn +0.93"], "one_electron_levels_in_the_gap_eV": {"HSE06": ["0.14: up, filled, 92% on S, 8% on Sn", "0.57: up, filled, 68% on S, 20% on Sn, 12% on Mn", "1.50: up, filled, 62% on S, 34% on Sn", "2.39: up, empty, 58% on S, 34% on Sn, 8% on Mn", "0.12: down, filled, 92% on S, 8% on Sn", "0.46: down, filled, 66% on S, 20% on Sn, 14% on Mn", "0.77: down, filled, 56% on S, 27% on Sn, 17% on Mn", "1.20: down, filled, 62% on S, 31% on Sn, 6% on Mn"], "r²SCAN+rVV10 with spin–orbit coupling": ["0.13 (×2): filled", "0.21: filled", "0.40: filled", "0.51: filled", "0.62: filled", "1.10: filled", "1.48: filled", "1.87: empty"]}, "charge_correction_eV": 0.54, "nearest_atoms": ["Sn 0.76 0.44 -1.34", "Mn 0.25 0.14 1.26", "Sn -1.01 -2.56 0.17", "Sn -2.72 0.40 0.16", "S -1.09 1.81 -2.04", "S 1.01 -1.85 -2.03", "S 0.70 2.52 1.28", "S 2.54 -0.65 1.29", "S 2.85 1.64 -1.76", "Sn 4.45 0.44 -0.08", "Sn 2.60 3.63 -0.08", "S -2.95 -1.71 -1.43", "Sn 2.62 -2.73 -0.18", "Sn -1.06 3.63 -0.19", "S -4.71 -0.61 1.59", "S -2.88 -3.78 1.59", "S 1.06 -3.85 1.45", "S -2.81 2.85 1.45"], "next_states_found": [{"higher_by_eV": {"HSE06": 0.32}, "net_spin_μB": 6, "structure": "One Sn lies 1.45 Å along the normal and 0.52 Å sideways from a site of Sn, with 4 S at 2.36, 2.38 (×2) and 2.51 Å and 1 Mn at 2.99 Å. From it, that site's other neighbours are 1 S at 4.00 Å. One Mn lies 0.45 Å inwards and 1.34 Å sideways from a site of S, with 3 S at 2.46, 2.48 and 2.58 Å and 3 Sn at 2.79, 2.99 and 3.34 Å. Those two sites are 2.57 Å apart. Of the host's atoms, these have drawn apart: S–Sn from 2.56 to 3.05 Å and S–Sn from 2.56 to 3.23 Å. The sheet bends by 0.4 Å across the cell."}]}], "lowest_neutral_shapes_of_the_search": [{"method": "r²SCAN+rVV10, roughly, in the small cell", "above_the_lowest_eV": 0.0, "net_spin_μB": 3, "structure": "One Mn lies 1.33 Å sideways from a site of S, with 2 S at 2.40 Å and 3 Sn at 2.59 and 3.08 (×2) Å. Of the host's atoms, these have drawn apart: S–Sn from 2.57 to 3.21 Å (×2). The sheet bends by 0.2 Å across the cell."}, {"method": "r²SCAN+rVV10, roughly, in the small cell", "above_the_lowest_eV": 0.31, "net_spin_μB": 5, "structure": "One Sn lies 1.46 Å along the normal and 0.55 Å sideways from a site of Sn, with 4 S at 2.36, 2.38 (×2) and 2.58 Å and 1 Mn at 2.95 Å. From it, that site's other neighbours are 1 S at 4.02 Å. One Mn lies 0.49 Å inwards and 1.32 Å sideways from a site of S, with 3 S at 2.44, 2.51 and 2.58 Å and 3 Sn at 2.75, 2.95 and 3.18 Å. Those two sites are 2.57 Å apart. Of the host's atoms, these have drawn apart: S–Sn from 2.57 to 3.18 Å. The sheet bends by 0.3 Å across the cell."}, {"method": "r²SCAN+rVV10, roughly, in the small cell", "above_the_lowest_eV": 0.85, "net_spin_μB": 3, "structure": "One Sn lies 1.47 Å along the normal and 0.54 Å sideways from a site of Sn, with 4 S at 2.37 (×2), 2.40 and 2.58 Å and 1 Mn at 2.96 Å. From it, that site's other neighbours are 1 S at 4.06 Å. One Mn lies 0.48 Å inwards and 1.22 Å sideways from a site of S, with 3 S at 2.38, 2.48 and 2.64 Å and 3 Sn at 2.77, 2.96 and 3.06 Å. Those two sites are 2.57 Å apart. Of the host's atoms, these have drawn apart: S–Sn from 2.57 to 3.03 Å (×2). The sheet bends by 0.3 Å across the cell."}, {"method": "r²SCAN+rVV10, roughly, in the small cell", "above_the_lowest_eV": 1.27, "net_spin_μB": 1, "structure": "One Mn lies 0.02 Å beyond the sheet's outer plane of atoms, with 2 S at 2.25 Å and 2 Sn at 2.52 and 3.06 Å. A site of S is empty, and around it Sn–Sn is 3.45, 3.65 and 3.73 Å, against 3.66 Å in the perfect sheet. Of the host's atoms, these have drawn apart: S–Sn from 2.57 to 3.14 Å and S–Sn from 2.57 to 3.19 Å. The sheet bends by 0.2 Å across the cell."}], "the_same_neutral_atoms_as_another_defect": {"lower_by_eV": {"HSE06": 1.59, "r²SCAN+rVV10": 1.32}, "method": "HSE06", "net_spin_μB": 5, "structure": "One Sn lies 1.61 Å beyond the sheet's outer plane of atoms, in line with a site of Sn along the normal, with 3 S at 2.50, 2.63 and 2.75 Å and 1 Mn at 3.18 Å. One Mn lies 0.11 Å along the normal and 0.20 Å sideways from a site of Sn, with 5 S at 2.47, 2.50, 2.60 (×2) and 2.67 Å and 1 Sn at 3.18 Å. A site of S is empty, and around it Sn–Sn is 3.78 Å, against 3.66 Å in the perfect sheet. Those two sites are 2.57 Å apart. The sheet bends by 0.3 Å across the cell."}, "run_times": ["r²SCAN+rVV10 single point in our DFT code (36 atoms): 12 s on 4 vCPUs (AMD EPYC).", "r²SCAN+rVV10 rough relaxations of the search, up to eight in turn, in our DFT code, 21 runs (36 atoms): 140 to 1,165 s each on 4 vCPUs (AMD EPYC 9755).", "relaxations with a learned potential, and not DFT (36 atoms): 3 s on one shared H100.", "r²SCAN+rVV10 single point in our DFT code, 7 runs (108 atoms): 27 to 160 s each on 16 vCPUs (AMD EPYC, AMD EPYC 9755, Intel Xeon Platinum 8488C).", "r²SCAN+rVV10 relaxation in our DFT code, 12 runs (108 atoms): 269 to 610 s each on 16 vCPUs (AMD EPYC 9755).", "HSE06 single point in our DFT code (108 atoms): 14 s on one H100.", "HSE06 relaxation in our DFT code, 20 runs (108 atoms): 16 to 34 s each on one H100.", "r²SCAN+rVV10 search for a lower electronic state in our DFT code, 6 runs (108 atoms): 354 to 433 s each on 16 vCPUs (AMD EPYC 9755).", "HSE06 search for a lower electronic state in our DFT code, 6 runs (108 atoms): 32 to 44 s each on one H100.", "screened hybrid single point in our DFT code (108 atoms): 26 s on one H200.", "screened hybrid single point with a search for a lower electronic state in our DFT code, 5 runs (108 atoms): 72 to 84 s each on one H100.", "rev-vdW-DF2 single point in our DFT code (108 atoms): 23 s on 16 vCPUs (AMD EPYC).", "rev-vdW-DF2 relaxation with a search for a lower electronic state in our DFT code, 5 runs (108 atoms): 411 to 554 s each on 16 vCPUs (AMD EPYC 9755, Intel Xeon 6975P-C).", "r²SCAN+rVV10 spin–orbit single point in our DFT code (108 atoms): 13 s on one H200.", "r²SCAN+rVV10 spin–orbit single point with a search for a lower electronic state in our DFT code, 5 runs (108 atoms): 26 to 33 s each on one H100."]}